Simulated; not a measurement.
{"formula": "Ag2CO3", "space_group": "P2_1/m", "property": "doping limits", "method": {"name": "r²SCAN supercells of the charged native defects, at one k-point, corrected for their size, and set against HSE06's band edges", "program": "VASP 6.6.1, with our DFT code for the band edges and the permittivity, and pydefect 0.10.1 for the correction", "known_error": "Where two crystals' limits differed by 0.75 eV or more, the one with the lower value had reached the higher measured carrier density in 26 of 26 p-type pairs, mostly against three oxides, and 36 of 47 n-type ones, and in wide gaps the limits can be too hopeful by 0.7 eV or more."}, "notes": ["A limit is the Fermi level at which the first of these native defects costs nothing, and says nothing of whether a dopant dissolves or is shallow.", "The remaining notes are on the crystal's structure and ground state.", "r²SCAN puts Cu's and Ag's filled d levels too high, so such a compound's gap is typically 0.8 to 1.5 eV too narrow, and can close."], "structure": {"cell": {"a": 3.182, "b": 9.643, "c": 4.901, "beta": 93.57}, "sites": [["Ag", "4f", 0.2359, 0.0716, 0.2007], ["C", "2e", 0.7958, 0.25, 0.715], ["O", "2e", 0.9721, 0.25, 0.9607], ["O", "4f", 0.2915, 0.6348, 0.4066]], "relaxed_in": "r²SCAN", "starting_structure": "a measured one from the Crystallography Open Database"}, "values": {"host_band_gap_eV": 1.88, "p_type_limit_above_valence_band_eV": null, "n_type_limit_below_conduction_band_eV": 0.55, "growth_for_these_limits": "the one that needs the least gas"}, "ground_state": {"method": "r²SCAN", "program": "our DFT code", "energy_above_hull_meV_per_atom": 0, "magnetic_order": "none"}, "notes_on_the_results": {"notes": ["The limits are from vacancies of Ag, C and O; the vacancy of a whole CO₃ ion; interstitial Ag, C and O; the antisites O on Ag, O on C, Ag on O and C on O. Net charges are in brackets, with any spin. With its electrons paired, each is taken at its usual charges, or, if it has none, at growing charges of both signs, up to one that is too great for it, and beyond 4 only as far as its ions' full charges lead. Unpaired electrons are tried where one of those states has a level for them. A listed state needn't be the defect's stable one anywhere in the gap, and at a high charge may include carriers that the host traps beside it. No molecular ion was calculated as an interstitial. The supercell has 72 atoms, and its images lie 9.8 Å apart. There, at one mean-value k-point, away from Γ, VASP relaxed 60 defect structures with PBEsol, and then, with r²SCAN, each defect's best at each charge that it held. A relaxation stops, often at its first step in the second functional, once it is predicted to gain under 4 meV more in the first or 8 meV in the second, and that gain is counted. One that runs out of steps may have up to 50 meV left. The size correction (after Kumagai and Oba) uses a static permittivity taken as 8.9 to 16.7 by axis. In our DFT code's perturbation theory with r²SCAN a polar vibration is too near zero in frequency to fix the permittivity, and that vibration is taken as real and very soft.", "Aligned by the mean electrostatic potential, HSE06's valence-band top lies 0.78 eV below r²SCAN's, and its conduction-band bottom 0.30 eV above r²SCAN's, whose gap is 0.80 eV with the supercell's settings. The chemical potentials are bounded by the crystal's competing phases, calculated in our DFT code with r²SCAN at 0 K, and by O₂ at 1000 K and 1 bar, with free energies from CODATA and the NIST-JANAF tables. Any lower form of its own formula is ignored.", "p-type limit: not settled, since the whole cell rearranged around interstitial C (4+), which might pin first. The structures that did settle put it at −0.89 eV or more, counted from the valence-band top into the gap. Only with the Fermi level at that value would interstitial Ag (+) cost nothing. This is with chemical potentials, counted from the elements at 0 K, of 0.00 eV for Ag, −2.09 eV for C and −1.00 eV for O, in equilibrium with elemental Ag and solid CO₂ from the Materials Project. By these energies the crystal can't form from O₂ at 1000 K and 1 bar (−1.10 eV for O), so the growth that needs the least of that gas is taken, whether or not it is the best. For p-type doping it is usually the worst.", "In that growth, with the Fermi level at the valence-band top, the formation energies, in the order in which the donors would pin it, are 0.89 eV for interstitial Ag (+), 2.97 eV for the CO₃ vacancy (2+) and 2.28 eV for Ag on O (+). Interstitial Ag (+) has 2 O at 2.11 Å, and one Ag atom has moved 0.9 Å away from it.", "n-type limit: 0.55 eV, counted from the conduction-band bottom into the gap. With the Fermi level there, the Ag vacancy (−) costs nothing. This is in the same growth.", "In that growth, with the Fermi level at the conduction-band bottom, the formation energies, in the order in which the acceptors would pin it, are −0.55 eV for the Ag vacancy (−), 0.55 eV for interstitial O (2−), 1.30 eV for O on Ag (3−), 1.46 eV for O on Ag (2−, spin 1/2), 3.16 eV for the C vacancy (4−), 2.93 eV for the C vacancy (3−, spin 1/2), 1.11 eV for interstitial O (−, spin 1/2), 4.12 eV for Ag on O (3−), 3.52 eV for Ag on O (2−, spin 1/2), 1.95 eV for O on Ag (−), 4.64 eV for O on C (2−), 5.41 eV for C on O (2−), 3.29 eV for Ag on O (−), 4.68 eV for O on C (−, spin 1/2) and 5.39 eV for C on O (−, spin 1/2). Where a defect costs more at a greater charge, by these energies it never takes that charge with the Fermi level in the gap. For O on C (6−) there is only a rough estimate from PBEsol, by which it would pin the Fermi level later. Around the Ag vacancy (−), its 4 nearest O (at first 2.22 to 2.70 Å away) move about 0.05 Å outwards.", "The O vacancy (2+), the O vacancy (+), the CO₃ vacancy (+), O on Ag (+), O on C (2+), O on C (+), Ag on O (3+), Ag on O (2+), C on O (2+) and C on O (+) are left out, since each doesn't hold that charge here, and takes electrons from the valence band or from distant atoms. O on C (4−), O on C (3−), C on O (4−) and C on O (3−) are left out, since each doesn't hold that charge here, and gives electrons to the conduction band or to distant atoms. Whether a defect holds a charge was tested only in PBEsol or r²SCAN, so a state that is left out might be held with the Fermi level between r²SCAN's band edge and HSE06's. A hole or an electron in a wide orbital that is made of a band's own states is taken to move with that band's edge from r²SCAN to HSE06. The formation energies above include that change, which is 1.56 eV for the CO₃ vacancy (2+)."]}, "run_times": {"this_property": ["Our DFT code, r²SCAN single point (12 atoms, 56 k-points): 8 s on 4 vCPUs (Intel Xeon 6975P-C).", "Our DFT code, HSE06 single point with band energies (12 atoms, 108 k-points, bands at 5 k-points): 65 s on 16 vCPUs (AMD EPYC).", "Our DFT code, r²SCAN single point with band energies (12 atoms, 135 k-points, bands at 4 k-points): 7 s on 4 vCPUs (Intel Xeon).", "Our DFT code, r²SCAN DFPT Γ-point phonons, permittivity and Born charges with their ground state (12 atoms, 96 k-points, further k-points of its own for the field's response): 5.8 min on 4 vCPUs (Intel Xeon Platinum 8375C).", "Our DFT code, r²SCAN DFPT Γ-point phonons with their ground state (12 atoms, 432 k-points): 5 s on one H100 GPU.", "pydefect, finite-size charge corrections, 80 runs: 1 to 3 s each on 4 vCPUs, summing to 3.3 min.", "Its runs, timed or not, include those on the perfect crystal, and any on an element, but not those behind its hull of competing phases."]}}